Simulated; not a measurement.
{"property": "adsorption energy", "adsorbate": "Hf(OEt)4", "adsorbate_name": "tetraethoxohafnium", "adsorbate_formula": "C8H20HfO4", "surface": "bare Cu₂O(111)", "series": ["Adsorption of compounds of Hf on bare Cu₂O(111), changing the ligands"], "definition": "The energy of the slab with one adsorbate, less those of the relaxed clean slab and the free adsorbate, so that a negative one means binding. It has no zero-point, thermal or spin–orbit term.", "method": "Plane-wave PAW DFT, with a dipole correction and Gaussian smearing of 0.01 eV, extrapolated to none. r²SCAN+rVV10 relaxed the slabs at a cutoff of 570 eV with the Γ point. rev-vdW-DF2, RPBE-D3, HSE06-D3 and ωB97M-V are self-consistent single points on those structures, at 510 eV (570 for ωB97M-V). D3 is the dftd3 library's, with zero damping for RPBE and Becke–Johnson damping for HSE06. The free adsorbate is in a box, at Γ, relaxed from a conformer that the learned potential OrbMol chose. The DFT code's cutoffs are the middle of a smooth edge, and its single points have its search for lower electronic states. The slab's runs have no spin, and that with the adsorbate was tested for a magnetic state.", "slab": "The slab was cut from the bulk crystal, with 4 trilayers, of which the lowest 2 are held. Its back is bare and relaxed. Its cell has 32 O and 64 Cu, and one adsorbate on one side, which is 0.81 per nm².", "search": "The learned potential PET-MAD with D3 and another learned potential proposed poses from 240 starts and 48 further moves. DFT took a few steps in 10 trials, and went on to relax 4. The search was for the whole molecule, and didn't look for its reactions, whose products may lie much lower. Starts were put in contact, so a barrier may lie between the gas and a structure here.", "known_errors": "Against 25 measured energies of small molecules on bare MgO, TiO₂ and ZnO, r²SCAN+rVV10 passed our check. It missed them by 0.12 eV on average (20% of their mean), always binding too strongly, and changes between like cases by 0.08 eV (23%). The other methods' errors in the energies were 9% in rev-vdW-DF2, 17% in RPBE-D3, 24% in HSE06-D3 and 19% in ωB97M-V. None of those adsorbates had Hf, so this case counts as unchecked. In 76 adsorptions of molecules on silicon and, less often, its oxide and nitride, mostly weak ones, the mean differences from our values corrected to CCSD(T) were 8% (0.05 eV) for r²SCAN+rVV10, 10% for rev-vdW-DF2, 12% for ωB97M-V, 15% for RPBE-D3 and 17% for HSE06-D3. In 70 random cases, two searches that were at least as thorough as this one differed by over 0.05 eV in five (by up to 1.2 eV, or about 50%), and in a sixth only one of them found a minimum with the molecule whole. So a lower structure is missed in a few per cent or more. In 25 cases, 1.3 to 2 times the area moved the energy by 0.02 eV on average (1%), and 0.19 at most. In 27 cases on nine crystalline faces, a slab half as thick again moved it by 0.01 eV on average (1%) and 0.08 at most, but on rutile TiO₂(110) the thickness moved it by up to 0.3 eV (12%).", "notes": ["This is the stoichiometric face, whose singly bonded Cu have sunk sideways, 1.6 Å from their sites, and move easily. A face without them may be more stable, and wasn't tried.", "The energies count from a single molecule, but its vapour can be largely dimers or larger clusters, from which it would bind less strongly.", "Relaxed again without the adsorbate, the slab ended 0.11 eV below its first form in r²SCAN+rVV10, and the energies count from that lower one. The search was then made again on the lowered slab, and its counts are of that second one."], "adsorption_energy_eV": {"r²SCAN+rVV10": -3.84, "rev-vdW-DF2": -3.21, "RPBE-D3": -3.5, "HSE06-D3": -4.15, "ωB97M-V": -4.18}, "agreement": "The 5 functionals agree on the sign. They span 0.97 eV, or 25% of r²SCAN+rVV10's value.", "log10_of_the_desorption_rate_per_s": {"about": "Only an estimate, which takes the binding energy for the barrier. Its prefactor of 1e16 per second is assumed, and could be off by two or three powers of ten. Each 0.1 eV of error in the energy is about another, and r²SCAN+rVV10 mostly binds too strongly, so the true rate is probably higher, and may lie outside the range. A reaction may come first.", "150 °C": {"r²SCAN+rVV10": -30, "range_over_the_functionals": [-34, -22]}, "300 °C": {"r²SCAN+rVV10": -18, "range_over_the_functionals": [-21, -12]}}, "in_r²SCAN+rVV10": {"geometry": {"about": "A bond here is a distance within 0.4 Å of the sum of two covalent radii, or 0.3 Å with H.", "binding": "Its Hf is bonded to 1 O of the surface; 2 of its O are each bonded to 1 Cu of the surface.", "bonds_to_the_surface": {"adsorbate Hf (which had bonds to 4 O) to surface O (which had bonds to 3 Cu)": {"ang": [2.1], "bond_index_ICOBI": [0.59]}, "adsorbate O (which had bonds to 1 C and 1 Hf) to surface Cu (which had bonds to 1 O)": {"ang": [1.86, 1.87], "bond_index_ICOBI": [0.33, 0.32]}}, "height_of_its_lowest_O_over_the_outermost_O_ang": 1.15, "its_most_changed_bonds_free_and_adsorbed_ang": {"Hf–O": [[1.922, 2.127], [1.918, 2.114], [1.922, 1.927], [1.915, 1.914]], "C–O": [[1.397, 1.444], [1.397, 1.441], [1.398, 1.409], [1.398, 1.402]]}, "largest_move_in_the_slab_but_for_H_ang": {"Cu": 1.26}, "shortest_distance_to_its_periodic_images_ang": 2.69}, "parts_of_the_energy_eV": {"straining_the_slab": 1.12, "straining_the_adsorbate": 1.87, "between_its_periodic_images_without_the_slab": -0.04, "joining_the_two_in_those_shapes": -6.79}, "rVV10's_term_within_the_whole_eV": -1.04, "bader_charges_e": {"net_on_the_adsorbate's_atoms": 0.05, "at_its_closest_bonds_before_and_after": {"adsorbate Hf (which had bonds to 4 O)": [2.65, 2.65], "surface O (which had bonds to 3 Cu)": [-1.07, -1.21], "adsorbate O (which had bonds to 1 C and 1 Hf)": [-1.28, -1.21], "surface Cu (which had bonds to 1 O)": [0.33, 0.59]}}, "dipole_of_the_free_adsorbate_debye": 0.96, "shift_of_the_vacuum_level_on_adsorption_eV": -0.71, "other_relaxed_structures": [{"binding": "Its Hf is bonded to 2 O of the surface; 2 of its O are each bonded to 1 Cu of the surface; 1 of its C is bonded to 1 Cu of the surface; 2 of its H are each bonded to 1 Cu of the surface.", "closest_bonds": ["adsorbate Hf (which had bonds to 4 O) to surface O (which had bonds to 3 Cu), 2.18 Å", "adsorbate O (which had bonds to 1 C and 1 Hf) to surface Cu (which had bonds to 1 O), 1.85 Å"], "energy_from_the_same_zero_eV": -3.71}], "structure": {"about": "In Å, from the slab's nearest atom, with z along the outward normal.", "cell_ang": [[11.965, 0.0, 0.0], [-5.982, 10.362, 0.0], [0.0, 0.0, 33.0]], "adsorbate": ["Hf -2.57 -0.24 2.28", "C -1.57 3.64 3.59", "C -2.81 2.92 3.11", "O -2.61 1.53 3.04", "H -1.75 4.71 3.64", "H -1.29 3.29 4.59", "H -0.73 3.46 2.91", "H -3.66 3.12 3.79", "H -3.11 3.30 2.12", "C -3.00 -3.77 3.08", "C -2.70 -2.80 4.20", "O -2.56 -1.48 3.74", "H -2.19 -3.78 2.34", "H -3.93 -3.49 2.56", "H -3.13 -4.79 3.46", "H -1.77 -3.09 4.71", "H -3.50 -2.82 4.95", "C -6.81 -0.22 2.91", "C -5.48 0.49 2.83", "O -4.64 -0.10 1.82", "H -7.36 -0.12 1.97", "H -6.68 -1.29 3.10", "H -7.42 0.21 3.70", "H -4.95 0.41 3.79", "H -5.61 1.55 2.61", "C 1.31 -0.84 3.19", "C 0.42 0.32 2.81", "O -0.52 -0.07 1.79", "H 0.70 -1.68 3.52", "H 1.91 -1.16 2.33", "H 1.98 -0.55 3.99", "H -0.16 0.67 3.68", "H 1.00 1.18 2.45"], "nearest_atoms_of_the_slab": ["Cu 0.00 0.00 0.00", "Cu -5.25 -0.02 0.05", "O -2.58 -1.41 0.54", "O 0.50 3.39 0.79", "O 3.30 -2.21 0.52", "Cu -8.74 -0.53 -0.14", "O -5.91 3.22 0.69", "Cu -4.38 2.66 -0.11", "Cu 1.82 2.41 0.05", "O -2.66 2.06 -0.42", "Cu -2.65 0.16 -0.56", "Cu -3.98 -2.41 -0.14", "Cu -1.25 -2.50 -0.13", "Cu -1.03 2.81 0.02", "Cu 1.77 -2.94 -0.11", "Cu -7.31 2.30 0.06", "O -8.77 1.29 -0.42", "Cu -1.84 5.16 -0.27", "O -5.41 -3.53 -0.40", "Cu -5.42 -5.30 0.10", "Cu -7.09 -2.87 -0.03", "Cu -2.63 -6.07 -0.34", "O 0.12 -3.69 -0.42", "Cu -0.05 -5.49 -0.03", "O 0.32 0.04 -1.81", "O -5.78 -0.01 -1.72"]}}, "orbital_levels_from_the_vacuum_eV": {"about": "A thin slab's edges differ from a thick crystal's, and may be those of either face. An empty level within 1.2 eV of the vacuum is left out.", "r²SCAN+rVV10": {"free_adsorbate": {"highest_filled": -6.16}, "clean_slab_on_the_mesh": {"highest_filled": -5.04, "lowest_empty": -4.18}, "with_the_adsorbate_on_the_mesh": {"highest_filled": -4.31, "lowest_empty": -3.39, "shares_of_those_on_the_adsorbate": [0.0, 0.01]}}, "HSE06": {"free_adsorbate": {"highest_filled": -6.97}, "clean_slab_on_the_mesh": {"highest_filled": -5.63, "lowest_empty": -3.61}, "with_the_adsorbate_on_the_mesh": {"highest_filled": -5.02, "lowest_empty": -2.94, "shares_of_those_on_the_adsorbate": [0.01, 0.01]}}}, "runs_below": "They are those on the slab with its adsorbate, and any that ran out of memory. The references' had like inputs, and are left out with their warnings. The first steps were stopped after six on purpose, which the DFT code can call a failure.", "run_times": ["relaxations with a learned potential, and not DFT, 2 runs (129 atoms): 65 to 82 s each on one shared H100.", "search for poses with the learned potential PET-MAD-S 1.6.0 and D3, 2 runs (129 atoms): 1,586 to 1,832 s each on 16 vCPUs (AMD EPYC, Intel Xeon).", "r²SCAN+rVV10 first steps from several poses in the DFT code, 6 runs (129 atoms): 459 to 1,962 s each on 8 vCPUs (Intel Xeon).", "r²SCAN+rVV10 relaxation, 8 runs (129 atoms): 158 to 828 s each on 8 vCPUs (AMD EPYC, Intel Xeon).", "run in the DFT code that needed more memory, 6 runs: 194 to 1,509 s each on 8 vCPUs (AMD EPYC, Intel Xeon).", "r²SCAN+rVV10 single point, 4 runs (129 atoms): 158 to 331 s each on 16 vCPUs (AMD EPYC).", "rev-vdW-DF2 and RPBE single points (129 atoms): 184 s on 8 vCPUs (Intel Xeon).", "HSE06 single point (129 atoms): 988 s on 8 vCPUs (AMD EPYC).", "ωB97M-V single point (129 atoms): 1,783 s on 16 vCPUs (Intel Xeon)."]}